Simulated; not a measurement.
{"formula": "PdAu8Sn2", "space_group": "Immm", "property": "Mössbauer parameters", "of": {"nucleus": "197Au"}, "method": {"name": "r²SCAN", "program": "dft", "known_error": "Those of linear gold(I) were 11 to 38% too small, and those of square-planar gold(III) up to 1.9 mm/s off, most of all where the measured one is near zero."}, "notes": ["Spin–orbit coupling is left out, which can move the gradients at and beside Au and Sn. In our tests it moved some heavy elements' by next to nothing, and Bi's in Bi₂Se₃ by over half."], "caution": "Some of these results are doubtful; see the notes after them.", "values": {"sites": {"Au1": {"isomer_shift_mm_per_s": null, "quadrupole_splitting_mm_per_s": -0.73, "Vzz_1e21_V_per_m2": -6.77, "asymmetry": 0.33, "Vzz_axis": "along a"}, "Au2": {"isomer_shift_mm_per_s": null, "quadrupole_splitting_mm_per_s": 0.51, "Vzz_1e21_V_per_m2": 4.48, "asymmetry": 0.72, "Vzz_axis": "along a"}, "Au3": {"isomer_shift_mm_per_s": null, "quadrupole_splitting_mm_per_s": 1.21, "Vzz_1e21_V_per_m2": 10.5, "asymmetry": 0.76, "Vzz_axis": "towards a neighbouring Sn"}}}, "structure": {"cell": {"a": 4.154, "b": 8.473, "c": 11.908}, "sites": [["Pd", "2a", 0, 0, 0], ["Au", "4h", 0, 0.2601, 0.5], ["Au", "4j", 0.5, 0, 0.1741], ["Au", "8l", 0, 0.2501, 0.1597], ["Sn", "4i", 0, 0, 0.3478]], "relaxed_in": "r²SCAN", "starting_structure": "a calculated one from the Alexandria database"}, "ground_state": {"method": "r²SCAN", "program": "dft", "energy_above_hull_meV_per_atom": 76, "magnetic_order": "none"}, "notes_on_the_results": {"notes": ["The parameters are for atoms at rest. Velocities are for the γ ray of 77.3 keV. The splitting has the sign of eQVzz, for the ground level's tabulated quadrupole moment Q of +547 mb (Stone, IAEA, INDC(NDS)-0833, 2021). A site's number counts its element's sites in the structure's order.", "At Au1 the isomer shift comes out as +0.76 mm/s.", "At Au1, a coarser mesh of k-points changes the quadrupole splitting by 0.07 mm/s.", "At Au2 the isomer shift comes out as −0.04 mm/s.", "At Au2, a coarser mesh of k-points changes the quadrupole splitting by 0.08 mm/s.", "At Au3 the isomer shift comes out as +0.50 mm/s.", "At Au3, a coarser mesh of k-points changes the quadrupole splitting by 0.06 mm/s.", "By Löwdin's projections in the DFT code, Au1's d orbitals hold 9.71 electrons, and dxy + dx²−y² − (dxz + dyz)/2 − dz² is −0.03, with z along the axis of Vzz; Au2's d orbitals hold 9.73 electrons, and dxy + dx²−y² − (dxz + dyz)/2 − dz² is +0.01, with z along the axis of Vzz; Au3's d orbitals hold 9.73 electrons, and dxy + dx²−y² − (dxz + dyz)/2 − dz² is 0.00, with z along the axis of Vzz. These counts move charge from anions to cations, so they compare only between sites with like neighbours, and to about 0.03 electron. A positive imbalance makes Vzz more positive, but uneven p orbitals, which aren't counted, often outweigh it.", "The isomer shift is against a source in Pt, from the density at the nucleus by a straight line that is fitted to the measured shifts of 12 sites. It misses those by nearly a fifth of their range, so the shift isn't given as a value."]}, "run_times": {"this_property": ["r²SCAN single point with electric field gradients (11 atoms, 1,080 k-points): 4.7 min on 4 vCPUs (Intel Xeon).", "r²SCAN single point with electric field gradients on a coarser k-mesh as a check (11 atoms, 432 k-points): 29 s on 4 vCPUs (Intel Xeon).", "r²SCAN single point (11 atoms, 432 k-points): 38 s on 4 vCPUs (AMD EPYC).", "Together these used 23 vCPU-minutes."]}}